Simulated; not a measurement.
{"formula": "FeCo3", "space_group": "Imma", "property": "magnetocrystalline anisotropy and orbital moments", "method": {"name": "r²SCAN with spin–orbit coupling, in the projected form, by second variation, summed by tetrahedra", "program": "dft", "known_error": "On 20 ferromagnetic metals in our tests, given their measured structures and orders, it had the measured easy direction for 16 and the anisotropy constant within a factor of two for 10, but another order can reverse its sign. r²SCAN has no unique form for spins that can tilt. On 60 random magnets with small cells, in the DFT code but with smearing, older PAW data and coarser k-meshes, the spin–orbit part in its multicollinear form, which we trust less, differed from the projected form's by a median of 21%, and had the other sign for 6. In the projected form, second variation came within 10% of self-consistent runs for 56 of the 58 of those that had both."}, "notes": ["The anisotropy field is 2K/M, the magnetic hardness is √(K/μ₀M²), and the bound on the energy product is for a coercivity as large as that field.", "The anisotropy is for 0 K, and includes the dipolar energy. We haven't tested the orbital moments against measurements.", "An element's sites are numbered as they come in the structure.", "The remaining notes are on the crystal's structure and ground state.", "r²SCAN puts the magnetic metals Cr, Fe and Co too low in energy beside many of their compounds, so one that has been made can seem unstable, most of all where that element is among its competing phases.", "r²SCAN can give a metal moments that are too large, or that the real one lacks, and can choose the wrong order."], "structure": {"cell": {"a": 2.815, "b": 3.988, "c": 15.935}, "sites": [["Fe", "4e", 0, 0.25, 0.0629], ["Co", "4e", 0, 0.25, 0.3138], ["Co", "4e", 0, 0.25, 0.5628], ["Co", "4e", 0, 0.25, 0.8106]], "relaxed_in": "r²SCAN", "starting_structure": "a calculated one from the Alexandria database"}, "values": {"anisotropy_constant_MJ_per_m3": 0.14, "anisotropy_energy_meV_per_magnetic_atom": 0.0098, "easy_axis": "b", "hard_axis": "c", "direction_is_clear_of_the_k_point_error": true, "anisotropy_field_T": 0.16, "magnetic_hardness_parameter": 0.19, "bound_on_the_energy_product_kJ_per_m3": 262, "spin_magnetisation_T": 2.24, "orbital_moments_μB": {"spins along b": {"Fe": 0.051, "Co1": 0.069, "Co2": 0.063, "Co3": 0.077}, "spins along a": {"Fe": 0.051, "Co1": 0.071, "Co2": 0.064, "Co3": 0.075}}}, "ground_state": {"method": "r²SCAN", "program": "dft", "energy_above_hull_meV_per_atom": 3, "magnetic_order": "ferromagnetic"}, "notes_on_the_results": {"notes": ["Spin–orbit coupling is added to the collinear state by second variation. In r²SCAN the spin moments within atomic spheres are Fe 3.03, Co1 2.00, Co2 1.94, Co3 2.09 μB. The magnetic atoms are taken to be those of Fe, Co1, Co2 and Co3.", "The easiest direction is b. Spins along a cost 0.0098 meV per magnetic atom more, and along c, the hardest, 0.0238. The barrier between the first two is K = 0.141 MJ/m³, to within about 0.002 from the k-points and how they are summed.", "In meV per magnetic atom, the energy along a less that along b is made of +0.0107 from spin–orbit coupling in second variation with smearing, +0.0000 from removing the smearing and −0.0008 from the dipolar fields between the atoms (without a sample's shape). Half the change in each element's spin–orbit energy is Fe +0.0023, Co +0.0083. That splits what two elements cause together equally between them, and would add up to the first part if second order were exact.", "Orbital moments are means over a site's atoms, projected on orthogonalised (Löwdin) atomic orbitals, in second variation, and positive where parallel to the atom's spin.", "The dipolar part is summed over the spin density of the run without spin–orbit coupling. It leaves out each atom's field on itself, taking an atom to be all the points that lie nearest to it.", "In its projected form, r²SCAN sees the spin density only along the direction that is being tested, so a tilt of the spins away from that direction has no exchange field.", "The finest k-mesh has 4,096 points. The directions' energies are summed on it by tetrahedra, which have no smearing but converge more slowly with the k-mesh. The density, the spin and orbital moments and the elements' shares have a Gaussian smearing of 0.1 eV. The PAW data and the cutoff, of 561 eV, are the defaults of the DFT code."]}, "run_times": {"this_property": ["r²SCAN single point (8 atoms, 512 k-points, spin-polarised): 26 s on 4 vCPUs (Intel Xeon).", "NumPy and SciPy, dipolar sum over the spin density: 4 s on 4 vCPUs (Intel Xeon).", "r²SCAN single point with force-theorem magnetic anisotropy, continued from the converged state, 2 runs (8 atoms, 512 k-points, spin-polarised): 60 s and 4.3 min (4,096-point k-mesh for the non-self-consistent bands) on 4 vCPUs (Intel Xeon).", "Together these used 23 vCPU-minutes."]}}